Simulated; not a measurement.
{"material": "RhAs", "space_group": "Pnma (62)", "method": "Plane-wave PAW DFT in our DFT code, on a perfect, fully ordered crystal, which may really be disordered, or stable only at another pressure or temperature. The main method, r²SCAN, relaxed it at 0 K within its space group, and searched its primitive cell for a lower electronic or magnetic state. Its Fermi surface is in r²SCAN, PBEsol, LAK (the meta-GGA of Lebeda, Aschebrock and Kümmel), HSE06 and r²SCAN with spin–orbit coupling, all from that structure and any moments, with no further search. Spin–orbit coupling is left out unless it's named. The interpolated bands were cut into sheets at a row of energies, for a thermal mean at 295 K, and Chambers's formula was summed over the electrons' semiclassical orbits on them, without magnetic breakdown. Except in any section on phonons, the scattering isn't calculated. Every state is assumed to have either the same mean free path λ or the same relaxation time, whose size then cancels from the weak-field Hall coefficient. In r²SCAN with spin–orbit coupling the sheets are the program's coarser ones, since the run with the usual ones failed. The Hall tensors for assumed scattering in r²SCAN with spin–orbit coupling, at 295 K, and any bands' parts of them, come instead from further runs, in which our own code summed the weak-field limit of Chambers's formula over the sheets' triangles, with no orbits. Those sheets were cut at the usual accuracy, though in r²SCAN with spin–orbit coupling without the program's optional refinement.", "definitions": "The Hall tensor R is that of E = (R B) × J, and is negative for electrons. Its mean is a third of its trace. The Hall density is 1/|eR|, from that mean, and counts the carriers only for a single round pocket. ρλ is the resistivity times an equal path, and its mean is that of the mean conductivity. The Hall mobility is the size of the mean R over the mean resistivity, so in an anisotropic metal it mixes directions. It's left out where the anisotropy is extreme, or puts it above the mobility for every choice of axes. The ballistic conductance is per area of the named plane. x lies along a, y in the plane of a and b, and z at right angles to both.", "tests": "Our tests, as shares of a Hall tensor's largest component (or of 0.5e-10 m³/C, if that is more), for assumed scattering: in the main method, finer meshes and sheets moved about 4,000 metals' tensors at 0 K by a median 0.3%, about one in 100 by over 10%, and the worst by 56%. Our own sum over the triangles stands in for the orbits where the usual sheets failed, where ρλ differs over tenfold between directions, or where the tensors at 0 and 295 K lie very far apart. In PBEsol, VASP with BoltzTraP2 repeated 131 cells of up to 8 atoms within a median 2.5% for equal paths and 5% for equal times, though a tenth were over about 20% off, and the worst 73%. The finer settings moved the mean transverse magnetoresistance at 100 T nm by a median 0.3% of itself and up to 20%, where it's over 0.001%. HSE06's k-mesh is twice as coarse as the others', and neither it nor the phonons' meshes were tested.", "lab_check": "Our Hall coefficients missed their lab check, which was fixed beforehand for equal paths. In 15 nonmagnetic compounds at room temperature, two of them silicides and none an aluminide, the main method's differed from the measured ones by a median 59%, with one sign wrong, and 5 of 14 elements' signs were wrong too. For equal times the compounds' differed by 57%, with no sign wrong. With the phonons' own scattering they differed by 39%, with no sign wrong, in the 14 that gave a value. Most of the measurements are of films or were read off figures, and three doubtful ones were left out. Other studies of three of our worst misses, which we looked for only afterwards, differ from those used by up to tenfold and lie nearer to ours, so these figures may overstate our errors up to twofold.", "series": ["Crystals in Pnma with 4 Rh and 4 X in the primitive cell: Hall coefficients"], "doubts": ["Some of these results are doubtful; see the notes after them."], "with_the_phonons'_scattering": "Its phonons weren't calculated, so its stability is unchecked too.", "Hall_coefficient_at_295_K_for_assumed_scattering_1e-10_m3_C": {"r²SCAN": {"equal_mean_free_paths": {"field along a": -1.52, "field along b": -1.8, "field along c": -3.57, "mean": -2.3}, "equal_relaxation_times": {"field along a": 2.18, "field along b": -0.118, "field along c": 7.21, "mean": 3.09}}, "PBEsol": {"equal_mean_free_paths": {"field along a": -2.31, "field along b": -1.28, "field along c": -4.53, "mean": -2.71}, "equal_relaxation_times": {"field along a": 2.19, "field along b": 0.399, "field along c": 4.76, "mean": 2.45}}, "LAK": {"equal_mean_free_paths": {"field along a": -0.607, "field along b": -2.23, "field along c": -1.68, "mean": -1.5}, "equal_relaxation_times": {"field along a": 2.28, "field along b": -0.683, "field along c": 10.0, "mean": 3.88}}, "HSE06": {"equal_mean_free_paths": {"field along a": -1.15, "field along b": -2.08, "field along c": -0.955, "mean": -1.39}, "equal_relaxation_times": {"field along a": 2.16, "field along b": -0.606, "field along c": 11.5, "mean": 4.36}}, "r²SCAN with spin–orbit coupling": {"equal_mean_free_paths": {"field along a": 0.397, "field along b": -2.21, "field along c": -3.2, "mean": -1.67}, "equal_relaxation_times": {"field along a": 3.61, "field along b": 0.202, "field along c": 8.23, "mean": 4.01}}}, "its_mean_for_equal_paths": {"sign": "All 5 methods with a value have it negative, though they share that assumption.", "range_across_methods_1e-10_m3_C": 1.32, "as_percent_of_their_mean_size": 69.0, "equal_times_give_the_opposite_sign_in": ["r²SCAN", "PBEsol", "LAK", "HSE06", "r²SCAN with spin–orbit coupling"]}, "by_band_in_r²SCAN_for_equal_paths": {"about": "The bands near the Fermi level, upwards in energy, but for those with next to no part. Two that a screw axis sticks together on a face of the zone count as one.", "bands": [{"percent_of_the_conductivity": 48.9, "part_of_the_mean_Hall_coefficient_1e-10_m3_C": 4.42}, {"percent_of_the_conductivity": 51.1, "part_of_the_mean_Hall_coefficient_1e-10_m3_C": -6.72}]}, "magnetoresistance": {"about": "The rise of the resistivity in a field, in % and to no finer than 0.001, for equal paths. It depends only on the field times the path. A mean is over fields and currents along x, y and z. These values have no lab check.", "transverse_mean": {"r²SCAN": {"100 T nm": 1.7, "1000 T nm": 48.0}, "PBEsol": {"100 T nm": 1.7, "1000 T nm": 51.0}, "LAK": {"100 T nm": 1.6, "1000 T nm": 46.0}, "HSE06": {"100 T nm": 1.6, "1000 T nm": 48.0}, "r²SCAN with spin–orbit coupling": {"100 T nm": 2.1, "1000 T nm": 53.0}}, "longitudinal_mean": {"r²SCAN": {"100 T nm": 0.82, "1000 T nm": 19.0}, "PBEsol": {"100 T nm": 0.89, "1000 T nm": 20.0}, "LAK": {"100 T nm": 0.78, "1000 T nm": 17.0}, "HSE06": {"100 T nm": 0.73, "1000 T nm": 17.0}, "r²SCAN with spin–orbit coupling": {"100 T nm": 0.69, "1000 T nm": 16.0}}, "in_r²SCAN_at_100_T_nm": {"field along x": {"current along x": 1.0, "current along y": 2.1, "current along z": 2.3}, "field along y": {"current along x": 1.5, "current along y": 0.89, "current along z": 0.72}, "field along z": {"current along x": 1.9, "current along y": 1.6, "current along z": 0.54}}}, "Fermi_surface": {"r²SCAN": {"rho_lambda_1e-16_ohm_m2": {"along a": 30.1, "along b": 19.9, "along c": 15.9, "mean": 20.5}, "mean_speed_1e5_m_s": 4.21, "ballistic_conductance_1e15_S_m2": {"(001)": 0.433, "(100)": 0.28, "(010)": 0.362, "(110)": 0.35, "(101)": 0.362, "(011)": 0.392, "(111)": 0.367}}, "PBEsol": {"rho_lambda_1e-16_ohm_m2": {"along a": 29.4, "along b": 18.9, "along c": 15.7, "mean": 19.9}, "mean_speed_1e5_m_s": 3.86, "ballistic_conductance_1e15_S_m2": {"(001)": 0.444, "(100)": 0.289, "(010)": 0.381, "(110)": 0.367, "(101)": 0.367, "(011)": 0.406, "(111)": 0.379}}, "LAK": {"rho_lambda_1e-16_ohm_m2": {"along a": 29.3, "along b": 20.0, "along c": 16.0, "mean": 20.5}, "mean_speed_1e5_m_s": 4.44, "ballistic_conductance_1e15_S_m2": {"(001)": 0.43, "(100)": 0.28, "(010)": 0.361, "(110)": 0.348, "(101)": 0.365, "(011)": 0.392, "(111)": 0.368}}, "HSE06": {"rho_lambda_1e-16_ohm_m2": {"along a": 31.4, "along b": 19.7, "along c": 17.2, "mean": 21.3}, "mean_speed_1e5_m_s": 5.28, "ballistic_conductance_1e15_S_m2": {"(001)": 0.406, "(100)": 0.265, "(010)": 0.361, "(110)": 0.345, "(101)": 0.345, "(011)": 0.385, "(111)": 0.358}}, "r²SCAN with spin–orbit coupling": {"rho_lambda_1e-16_ohm_m2": {"along a": 29.7, "along b": 21.4, "along c": 16.7, "mean": 21.4}, "mean_speed_1e5_m_s": 3.98, "ballistic_conductance_1e15_S_m2": {"(001)": 0.414, "(100)": 0.277, "(010)": 0.342, "(110)": 0.332, "(101)": 0.351, "(011)": 0.372, "(111)": 0.351}}}, "at_0_K": {"Hall_coefficient_1e-10_m3_C": {"r²SCAN": {"equal_mean_free_paths": {"field along a": -1.79, "field along b": -1.73, "field along c": -3.78, "mean": -2.43}, "equal_relaxation_times": {"field along a": 2.02, "field along b": -0.018, "field along c": 7.01, "mean": 3.01}}}, "largest_change_of_a_component_with_finer_meshes_and_sheets_in_r²SCAN": {"equal_mean_free_paths": {"1e-10_m3_C": 0.01, "percent_of_the_largest_component": 0.3}, "equal_relaxation_times": {"1e-10_m3_C": 0.019, "percent_of_the_largest_component": 0.3}}}, "copper_calculated_likewise": {"Hall_coefficient_at_295_K_1e-10_m3_C": {"with_the_phonons'_scattering": {"r²SCAN": -0.399, "PBEsol": -0.389, "RPBE": -0.477}, "equal_mean_free_paths": {"r²SCAN": -0.357, "PBEsol": -0.358, "LAK": -0.35, "HSE06": -0.375}, "equal_relaxation_times": {"r²SCAN": -0.452, "PBEsol": -0.453, "LAK": -0.444, "HSE06": -0.472}}, "transverse_magnetoresistance_at_100_T_nm_percent": {"r²SCAN": 0.027, "PBEsol": 0.027, "LAK": 0.027, "HSE06": 0.028}}, "structure_in_r²SCAN": {"conventional_cell": {"lengths_A": [5.672, 3.6144, 6.0918], "angles_deg": [90.0, 90.0, 90.0]}, "primitive_vectors_A": [[5.672, 0.0, 0.0], [0.0, 3.6144, 0.0], [0.0, 0.0, 6.0918]], "fractional_sites": [["Rh", 0.9995, 0.25, 0.1955], ["Rh", 0.5005, 0.75, 0.6955], ["Rh", 0.0005, 0.75, 0.8045], ["Rh", 0.4995, 0.25, 0.3045], ["As", 0.1968, 0.25, 0.5859], ["As", 0.3032, 0.75, 0.0859], ["As", 0.8032, 0.75, 0.4141], ["As", 0.6968, 0.25, 0.9141]]}, "notes_on_the_results": {"doubts": ["The mean Hall coefficient's sign depends on the scattering: r²SCAN's for equal paths is the opposite of that for equal times, and so may be wrong.", "In r²SCAN its bands' parts of the mean Hall coefficient for equal paths nearly cancel, so unequal scattering could change even its sign."]}, "run_times": ["r²SCAN relaxation of the crystal, with a search for lower electronic states, in our DFT code (8 atoms): 634 s on 32 vCPUs (Intel Xeon).", "r²SCAN Fermi sheets at 295 K, with their orbits in a magnetic field, in our DFT code (8 atoms): 414 s on 16 vCPUs (Intel Xeon).", "r²SCAN Fermi sheets at 0 K, with their orbits in a magnetic field, in our DFT code, 2 runs (8 atoms): 32 to 77 s each on 16 vCPUs (Intel Xeon).", "PBEsol Fermi sheets at 295 K, with their orbits in a magnetic field, in our DFT code (8 atoms): 246 s on 16 vCPUs (Intel Xeon).", "LAK Fermi sheets at 295 K, with their orbits in a magnetic field, in our DFT code (8 atoms): 236 s on 16 vCPUs (Intel Xeon).", "HSE06 Fermi sheets at 295 K, with their orbits in a magnetic field, in our DFT code (8 atoms): 184 s on 16 vCPUs (AMD EPYC).", "r²SCAN with spin–orbit coupling Fermi sheets at 295 K, with their orbits in a magnetic field, in our DFT code, in which at least one calculation stopped for want of memory: 194 s on 16 vCPUs (Intel Xeon).", "r²SCAN with spin–orbit coupling Fermi sheets at 295 K, with their orbits in a magnetic field, in our DFT code (8 atoms): 52 s on 16 vCPUs (AMD EPYC).", "r²SCAN with spin–orbit coupling Fermi sheets at 295 K, for the sum over their triangles, in our DFT code (8 atoms): 60 s on 16 vCPUs (AMD EPYC)."]}